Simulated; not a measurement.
{"material": "amorphous La₂O₃", "defect": "O vacancy", "method": "These results are calculated by density functional theory, in the hybrid HSE06 unless a key names another functional. The film is modelled by 6 periodic cells, with no surface, which were chosen from 9 for a low energy and a wide gap. First the learned potential PET-MAD-S 1.6 quenched them from the melt at about 400 K/ps, with springs to keep hot anions from pairing. r²SCAN then aged each by keeping whichever of over 100 local disturbances lowered it, and r²SCAN+rVV10 relaxed it to zero stress. Plain r²SCAN then relaxed its atoms once more. Each site is a random O atom of a cell. The film only relaxes about the defect, and isn't melted or annealed with it. The search can move the defect by a bond or more, and to another place at each charge. Our plane-wave PAW DFT code relaxed each charge at fixed volume and spin, first in r²SCAN (500 eV) from distorted starts and from the neighbouring charges' structures, and then in HSE06 (450 eV) from the best of those, at Γ. Spin–orbit coupling and zero-point motion are left out. Charged cells have Kumagai and Oba's correction, and vertical levels that of Gake et al., both in our own code, with the film's dielectric constants from perturbation theory in r²SCAN, at Γ in one to three of its cells.", "known_error": "In our tests, mostly on vacancies, H and main-group guests in oxides and nitrides, a site's thermodynamic level in HSE06 moved by 0.05 eV in VASP at the same structures (root mean square), by 0.2 in a cell four times as large, and by 0.2 with 60% more starts, which moved a mean of six sites by 0.1. Most hardly moved, and a few by 1 eV or more. Those starts moved HSE06's vertical levels by 0.4 eV, and formation energies in both HSE06 and r²SCAN by 0.2, apart from two sites in Si₃N₄. Where we compared them, HSE06's gaps of such cells lay from about 1.5 eV under measured ones (SiO₂ and AlN) to about 1 over (Nb₂O₅), so whether a level near an edge is in a real film's gap isn't settled.", "check_against_measurements": "In HSE06, eleven vertical levels in amorphous oxides were 0.9 eV from measured absorption, photoemission and detrapping energies (root mean square), which misses our bar of 0.6, though an absorption also has the attraction that these leave out. The error in a change was 1.2 eV, against 2.1 for predicting none. HSE06's thermodynamic levels in two silicate glasses failed against redox potentials in melts: under 80% of pairs were in order, and changes were worse than predicting none. A melt compensates each charge and these cells don't, and the errors follow the defect's charge, by about 1 eV for each unit.", "definitions": "A level is the Fermi level at which two relaxed charges are equal in energy, whatever barrier lies between them. A vertical level keeps the atoms of its first charge, and has no attraction between electron and hole. Each method's edges are its own highest filled and lowest empty levels of the same cell with nothing added. They can be tail states, and they and the film's own traps can lie on the miscoordinated atoms that a fast quench leaves. U is the level at which a charge gains an electron less that at which it loses one. It is given only at sites where every carrier is on or beside the defect, so its mean needn't be the difference of the mean levels. A carrier counts as spread if under about half of it lies in a sphere of 15 atoms' volume. So small a cell can't hold a shallow, hydrogen-like state. A state with no unpaired electron is spin-restricted. Each method has its own state of each charge, which is the lowest that it found, except that one with a spread carrier has to be 0.7 eV lower to count, and one with a carrier trapped elsewhere 0.5 eV. Charges that weren't tried can be lower, as the film itself can trap further carriers. A bond is any contact within 0.45 Å of the covalent radii's sum that no third atom bridges at over 80°. Formation energies have the Fermi level at the method's own valence edge, and exchange atoms with O₂ molecules. They leave out what the glass itself gained, where undoing the defect shows a gain. That as first relaxed is of the vacancy where it was made, with no search. An atom's spin or share is that in its Voronoi cell.", "charges_tried": ["+2", "+1", "0", "−1", "−2"], "site": "8 of 12", "place_angstrom": [1.49, 7.08, 4.57], "bonds_of_the_O_that_was_there_in_r2scan": "La at 2.37, La at 2.38, La at 2.42, La at 2.60 Å", "the_host_cells_atoms_by_number_of_bonds_in_r2scan": {"La": {"5": 3, "6": 22, "7": 17}, "O": {"3": 2, "4": 45, "5": 16}}, "structure_before_relaxing_made_from_the_r2scan_host": {"lattice_angstrom": [[12.335, 0.01, 0.877], [-0.002, 11.913, -0.196], [0.878, -0.191, 12.396]], "positions_angstrom": {"La1": [11.72, 5.11, 2.46], "La2": [-0.55, 11.29, 6.89], "La3": [0.9, 1.71, 1.1], "La4": [11.91, 8.24, 10.0], "La5": [2.47, 1.95, 6.88], "La6": [9.35, 4.81, 5.57], "La7": [5.28, 7.83, 4.28], "La8": [2.35, 6.82, 10.93], "La9": [1.89, 8.21, 2.51], "La10": [5.73, 7.85, 12.79], "La11": [8.53, 6.84, 8.87], "La12": [2.26, 8.27, 6.53], "La13": [7.99, 1.18, 5.45], "La14": [11.58, 1.24, 11.37], "La15": [8.39, 9.95, 6.96], "La16": [6.01, 4.24, 5.28], "La17": [12.45, 4.73, 8.74], "La18": [10.78, 10.87, 4.15], "La19": [6.68, 4.96, 1.93], "La20": [8.9, 7.6, 3.57], "La21": [12.09, 2.6, 5.4], "La22": [7.6, 1.67, 12.26], "La23": [9.28, 2.29, 2.24], "La24": [8.81, 10.61, 10.52], "La25": [4.78, 1.64, 3.23], "La26": [5.71, 0.94, 9.25], "La27": [4.99, 11.0, 5.89], "La28": [4.18, 5.23, 8.03], "La29": [11.47, 10.15, 0.89], "La30": [1.86, 11.37, 3.78], "La31": [7.36, 10.86, 2.18], "La32": [6.46, 4.61, 10.71], "La33": [4.02, 11.33, 0.02], "La34": [5.31, 8.68, 8.92], "La35": [8.42, 8.11, 0.33], "La36": [2.36, 10.85, 9.66], "La37": [3.16, 4.82, 1.18], "La38": [2.68, 2.66, 10.33], "La39": [10.42, 4.86, 11.69], "La40": [9.26, 2.66, 8.71], "La41": [11.43, 7.8, 6.16], "La42": [2.6, 4.99, 4.57], "O43": [13.7, 0.99, 9.83], "O44": [10.68, 9.62, 11.58], "O45": [9.04, 0.3, 3.48], "O46": [5.75, 0.48, 1.49], "O47": [4.12, 3.51, 6.28], "O48": [9.9, 0.02, 6.37], "O49": [3.83, 12.54, 10.68], "O50": [4.22, 10.81, 8.15], "O51": [10.41, 9.34, 8.23], "O52": [6.82, 8.51, 2.63], "O53": [7.16, 2.91, 3.63], "O54": [9.44, 6.22, 1.58], "O55": [1.07, 9.84, 7.94], "O56": [4.53, 5.93, 11.65], "O57": [6.68, -0.18, 10.95], "O58": [13.6, 3.72, 6.82], "O59": [6.92, 11.98, 7.09], "O60": [12.28, 0.83, 3.84], "O61": [8.77, 4.7, 9.81], "O62": [4.46, 9.42, 14.0], "O63": [2.85, 0.79, 2.04], "O64": [8.97, 3.46, 13.06], "O65": [13.6, 8.9, 11.7], "O66": [9.36, 6.72, 6.78], "O67": [0.82, 0.82, 5.74], "O68": [2.44, 3.52, 12.39], "O69": [7.61, 9.08, 9.07], "O70": [3.99, 6.8, 2.36], "O71": [4.2, 6.32, 5.82], "O72": [7.81, 3.28, 6.62], "O73": [9.55, 9.46, 2.18], "O74": [2.21, 4.11, 8.59], "O75": [9.97, 7.04, 10.69], "O76": [10.15, 0.45, 9.63], "O77": [0.04, 12.14, -0.8], "O78": [4.74, 3.26, 9.47], "O79": [6.17, 6.3, 8.95], "O80": [8.75, 0.69, 0.34], "O81": [6.63, 6.41, 0.06], "O82": [4.5, 4.07, 3.35], "O83": [7.11, 6.02, 4.21], "O84": [11.06, 3.02, 0.91], "O85": [7.36, 2.37, 10.06], "O86": [0.24, 6.95, 7.19], "O87": [5.2, 3.7, 0.49], "O88": [6.73, 9.67, 0.01], "O89": [1.15, 6.62, 0.94], "O90": [3.41, 9.48, 4.81], "O91": [10.41, 3.51, 3.92], "O92": [3.61, 9.33, -1.38], "O93": [6.29, -0.03, 4.3], "O94": [11.18, 3.22, 10.17], "O95": [3.25, 7.37, 8.6], "O96": [12.62, 5.98, 11.01], "O97": [12.51, -1.95, 6.03], "O98": [9.59, 9.13, 5.15], "O99": [1.11, 3.88, 2.87], "O100": [6.24, 9.04, 6.2], "O101": [10.73, 3.74, 7.1], "O102": [12.7, 9.93, 2.89], "O103": [10.87, 6.38, 4.28], "O104": [3.54, 0.73, 5.07]}}, "gap_in_hse06_ev": 4.82, "gap_in_r2scan_ev": 3.8, "levels": [{"charges": "+2/+1", "above_valence_edge_in_hse06_ev": 3.41, "below_conduction_edge_in_hse06_ev": 1.42, "above_valence_edge_in_r2scan_ev": 2.65}, {"charges": "+1/0", "above_valence_edge_in_hse06_ev": 4.16, "below_conduction_edge_in_hse06_ev": 0.66, "above_valence_edge_in_r2scan_ev": 3.46}, {"charges": "0/−1", "above_valence_edge_in_hse06_ev": 4.49, "below_conduction_edge_in_hse06_ev": 0.33, "above_valence_edge_in_r2scan_ev": 3.73}, {"charges": "−1/−2", "above_valence_edge_in_hse06_ev": 4.32, "below_conduction_edge_in_hse06_ev": 0.5, "above_valence_edge_in_r2scan_ev": 3.59, "notes_on_hse06": ["Here a carrier lies mainly on the film's atoms beyond the defect's first neighbours at charge −2, in a trap that the film has anyway or that the defect made, or the defect has moved."]}, {"charges": "0/−2", "above_valence_edge_in_hse06_ev": 4.41, "below_conduction_edge_in_hse06_ev": 0.42, "above_valence_edge_in_r2scan_ev": 3.66, "notes_on_hse06": ["Here a carrier lies mainly on the film's atoms beyond the defect's first neighbours at charge −2, in a trap that the film has anyway or that the defect made, or the defect has moved."]}], "vertical_levels": [{"from_charge": "+2", "to_charge": "+1", "above_valence_edge_in_hse06_ev": 4.23, "below_conduction_edge_in_hse06_ev": 0.6}, {"from_charge": "+1", "to_charge": "+2", "above_valence_edge_in_hse06_ev": 2.58, "below_conduction_edge_in_hse06_ev": 2.25}, {"from_charge": "0", "to_charge": "+1", "above_valence_edge_in_hse06_ev": 3.53, "below_conduction_edge_in_hse06_ev": 1.29}, {"from_charge": "−1", "to_charge": "0", "above_valence_edge_in_hse06_ev": 3.58, "below_conduction_edge_in_hse06_ev": 1.25}], "u_by_charge_in_hse06_ev": {"+1": 0.75, "0": 0.33}, "neutral_formation_energy_as_first_relaxed_in_hse06_ev": 6.29, "neutral_formation_energy_as_first_relaxed_in_r2scan_ev": 6.23, "states_in_hse06": [{"charge": "+2", "unpaired_electrons": 0, "lowest_of_the_charges_tried_at_fermi_levels": "below 3.41 eV", "formation_energy_in_hse06_ev": -1.28, "formation_energy_in_r2scan_ev": 0.42, "correction_included_in_hse06_ev": 0.19, "unpaired_electrons_tried_in_either_method": [0], "starts": {"HSE06": 1, "r²SCAN": 9}, "largest_force_ev_per_angstrom": 0.015, "relaxed_positions_of_atoms_that_moved_over_0.15_angstrom": {"La9": [1.95, 8.35, 2.41], "La12": [2.38, 8.43, 6.77], "La16": [6.14, 4.11, 5.25], "La26": [5.84, 1.04, 9.24], "La41": [11.26, 7.92, 6.31], "La42": [2.76, 4.82, 4.58], "O49": [3.94, 12.46, 10.45], "O50": [3.85, 10.21, 7.87], "O55": [0.91, 9.88, 8.0], "O59": [6.74, 11.91, 7.05], "O62": [4.38, 9.39, 13.86], "O68": [2.55, 3.42, 12.37], "O71": [3.85, 6.46, 5.83], "O86": [0.44, 6.98, 6.99], "O90": [3.28, 9.33, 4.7], "O103": [10.94, 6.45, 4.39]}}, {"charge": "+1", "unpaired_electrons": 1, "carriers": "on or beside the defect", "lowest_of_the_charges_tried_at_fermi_levels": "above 3.41 eV and below 4.16 eV", "formation_energy_in_hse06_ev": 2.13, "formation_energy_in_r2scan_ev": 3.08, "correction_included_in_hse06_ev": 0.02, "atoms_with_most_spin": [{"atom": "La9", "spin": 0.23, "from_where_the_vacancy_was_made_angstrom": 2.5, "bonds": "O at 2.27, O at 2.32, O at 2.35, O at 2.51, O at 2.90 Å"}, {"atom": "La42", "spin": 0.22, "from_where_the_vacancy_was_made_angstrom": 2.5, "bonds": "O at 2.27, O at 2.34, O at 2.38, O at 2.50, O at 2.55 Å"}, {"atom": "La41", "spin": 0.12, "from_where_the_vacancy_was_made_angstrom": 2.8, "bonds": "O at 2.37, O at 2.38, O at 2.41, O at 2.43, O at 2.44, O at 2.61 Å"}, {"atom": "La12", "spin": 0.11, "from_where_the_vacancy_was_made_angstrom": 2.7, "bonds": "O at 2.40, O at 2.42, O at 2.43, O at 2.47, O at 2.64, O at 2.73 Å"}], "unpaired_electrons_tried_in_either_method": [1], "starts": {"HSE06": 2, "r²SCAN": 16}, "largest_force_ev_per_angstrom": 0.035, "relaxed_positions_of_atoms_that_moved_over_0.15_angstrom": {"La12": [2.35, 8.37, 6.7], "La26": [5.85, 1.03, 9.24], "O49": [3.94, 12.44, 10.43], "O50": [3.87, 10.19, 7.86], "O59": [6.77, 11.91, 7.06], "O68": [2.57, 3.39, 12.35], "O71": [4.01, 6.38, 5.83], "O90": [3.34, 9.36, 4.71], "O100": [6.27, 9.01, 6.04]}}, {"charge": "0", "unpaired_electrons": 0, "carriers": "on or beside the defect", "lowest_of_the_charges_tried_at_fermi_levels": "above 4.16 eV and below 4.41 eV", "formation_energy_in_hse06_ev": 6.29, "formation_energy_in_r2scan_ev": 6.54, "other_minima": [{"uncorrected_energy_over_this_in_hse06_ev": -0.33, "unpaired_electrons": 2, "carriers": "some trapped elsewhere in the film"}], "unpaired_electrons_tried_in_either_method": [0, 2], "starts": {"HSE06": 2, "r²SCAN": 21}, "largest_force_ev_per_angstrom": 0.039, "relaxed_positions_of_atoms_that_moved_over_0.15_angstrom": {"La9": [1.93, 8.22, 2.32], "La42": [2.63, 4.83, 4.55]}}, {"charge": "−1", "unpaired_electrons": 1, "carriers": "on or beside the defect", "formation_energy_in_hse06_ev": 10.78, "formation_energy_in_r2scan_ev": 10.27, "correction_included_in_hse06_ev": 0.1, "atoms_with_most_spin": [{"atom": "La12", "spin": 0.19, "from_where_the_vacancy_was_made_angstrom": 2.4, "bonds": "O at 2.41, O at 2.41, O at 2.44, O at 2.48, O at 3.13 Å"}, {"atom": "La42", "spin": 0.18, "from_where_the_vacancy_was_made_angstrom": 2.5, "bonds": "O at 2.28, O at 2.43, O at 2.52, O at 2.52, O at 2.62 Å"}, {"atom": "La28", "spin": 0.16, "from_where_the_vacancy_was_made_angstrom": 4.7, "bonds": "O at 2.35, O at 2.43, O at 2.45, O at 2.47, O at 2.54, O at 2.56 Å"}, {"atom": "La17", "spin": 0.11, "from_where_the_vacancy_was_made_angstrom": 4.2, "bonds": "O at 2.29, O at 2.33, O at 2.45, O at 2.54, O at 2.58, O at 2.61 Å"}], "other_minima": [{"uncorrected_energy_over_this_in_hse06_ev": -0.42, "unpaired_electrons": 1, "carriers": "some trapped elsewhere in the film"}], "unpaired_electrons_tried_in_either_method": [1], "starts": {"HSE06": 2, "r²SCAN": 21}, "largest_force_ev_per_angstrom": 0.043, "relaxed_positions_of_atoms_that_moved_over_0.15_angstrom": {"La9": [1.94, 8.22, 2.36], "La17": [12.57, 4.79, 8.67], "La42": [2.63, 4.83, 4.62], "O71": [4.47, 6.15, 5.72], "O74": [2.22, 3.93, 8.56], "O86": [0.1, 7.03, 7.17]}}, {"charge": "−2", "unpaired_electrons": 0, "carriers": "some trapped elsewhere in the film", "lowest_of_the_charges_tried_at_fermi_levels": "above 4.41 eV", "formation_energy_in_hse06_ev": 15.11, "formation_energy_in_r2scan_ev": 13.86, "correction_included_in_hse06_ev": 0.3, "trapped_pairs": [{"what": "a pair of electrons", "mainly_on": [{"atom": "La5", "share": 0.17, "from_where_the_vacancy_was_made_angstrom": 5.7, "bonds": "O at 2.37, O at 2.38, O at 2.38, O at 2.44, O at 2.67, O at 2.68, La at 4.34 Å"}, {"atom": "La26", "share": 0.14, "from_where_the_vacancy_was_made_angstrom": 8.6, "bonds": "O at 2.31, O at 2.31, O at 2.42, O at 2.50, O at 2.54, La at 4.34 Å"}, {"atom": "La27", "share": 0.1, "from_where_the_vacancy_was_made_angstrom": 5.4, "bonds": "O at 2.42, O at 2.43, O at 2.43, O at 2.44, O at 2.44, O at 2.48 Å"}]}], "other_minima": [{"uncorrected_energy_over_this_in_hse06_ev": 0.63, "unpaired_electrons": 0, "carriers": "on or beside the defect"}], "unpaired_electrons_tried_in_either_method": [0], "starts": {"HSE06": 3, "r²SCAN": 21}, "largest_force_ev_per_angstrom": 0.026, "relaxed_positions_of_atoms_that_moved_over_0.15_angstrom": {"La1": [11.59, 5.2, 2.58], "La5": [2.41, 1.89, 6.72], "La9": [1.89, 8.18, 2.27], "La12": [2.39, 8.24, 6.71], "La19": [6.83, 4.93, 1.92], "La23": [9.47, 2.18, 2.33], "La28": [4.2, 5.07, 7.98], "La30": [1.92, 11.17, 3.79], "La34": [5.27, 8.42, 9.13], "La36": [2.37, 10.93, 9.37], "La38": [2.76, 2.47, 10.16], "O43": [13.39, 0.85, 9.65], "O45": [8.86, 0.23, 3.55], "O47": [4.02, 3.53, 6.1], "O49": [3.92, 12.39, 10.6], "O50": [3.92, 9.77, 7.87], "O58": [13.5, 3.8, 6.7], "O60": [11.66, 1.09, 3.46], "O64": [9.11, 3.43, 13.13], "O67": [0.7, 0.78, 5.49], "O68": [2.7, 3.33, 12.23], "O74": [2.21, 3.92, 8.46], "O91": [10.31, 3.65, 3.98], "O92": [3.74, 9.28, -1.23], "O95": [3.22, 7.05, 8.71], "O100": [6.43, 9.09, 5.83], "O103": [10.71, 6.45, 4.35]}}]}